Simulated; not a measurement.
{"formula": "Mn2Pd5Al", "space_group": "Pbam", "property": "magnetocrystalline anisotropy and orbital moments", "method": {"name": "r²SCAN with spin–orbit coupling, in the projected form, by second variation, summed by tetrahedra, without the spins' canting", "program": "dft", "known_error": "On 20 ferromagnetic metals in our tests, given their measured structures and orders, it had the measured easy direction for 16 and the anisotropy constant within a factor of two for 10, but another order can reverse its sign. r²SCAN has no unique form for spins that can tilt. On 60 random magnets with small cells, in the DFT code but with smearing, older PAW data and coarser k-meshes, the spin–orbit part in its multicollinear form, which we trust less, differed from the projected form's by a median of 21%, and had the other sign for 6."}, "notes": ["The anisotropy field is 2K/M, the magnetic hardness is √(K/μ₀M²), and the bound on the energy product is for a coercivity as large as that field.", "The anisotropy is for 0 K, and includes the dipolar energy. We haven't tested the orbital moments against measurements.", "An element's sites are numbered as they come in the structure.", "The remaining notes are on the crystal's structure and ground state.", "r²SCAN can give a metal moments that are too large, or that the real one lacks, and can choose the wrong order."], "structure": {"cell": {"a": 5.424, "b": 10.629, "c": 4.067}, "sites": [["Mn", "4g", 0.1825, 0.1382, 0], ["Pd", "2b", 0, 0, 0.5], ["Pd", "4g", 0.1891, 0.3922, 0], ["Pd", "4h", 0.0724, 0.74, 0.5], ["Al", "2d", 0, 0.5, 0.5]], "relaxed_in": "r²SCAN", "starting_structure": "a calculated one from the Alexandria database"}, "values": {"anisotropy_constant_MJ_per_m3": 0.2, "anisotropy_energy_meV_per_magnetic_atom": 0.075, "easy_axis": "c", "hard_axis": "b", "direction_is_clear_of_the_k_point_error": true, "anisotropy_field_T": 0.56, "magnetic_hardness_parameter": 0.55, "bound_on_the_energy_product_kJ_per_m3": 169, "spin_magnetisation_T": 0.92, "orbital_moments_μB": {"spins along c": {"Mn": 0.011, "Pd1": 0.013, "Pd2": 0.009, "Pd3": 0.013}, "spins along a": {"Mn": 0.012, "Pd1": 0.013, "Pd2": 0.011, "Pd3": 0.013}}}, "ground_state": {"method": "r²SCAN", "program": "dft", "energy_above_hull_meV_per_atom": 0, "magnetic_order": "ferromagnetic"}, "notes_on_the_results": {"notes": ["Spin–orbit coupling is added to the collinear state by second variation. In r²SCAN the spin moments within atomic spheres are Mn 4.16, Pd1 0.19, Pd2 0.16, Pd3 0.19, Al −0.05 μB.", "The easiest direction is c. Spins along a cost 0.075 meV per magnetic atom more, and along b, the hardest, 0.092. The barrier between the first two is K = 0.205 MJ/m³, to within about 0.021 from the k-points and how they are summed.", "In meV per magnetic atom, the energy along a less that along c is made of +0.084 from spin–orbit coupling in second variation with smearing, +0.000 from removing the smearing and −0.009 from the dipolar fields between the atoms (without a sample's shape). Half the change in each element's spin–orbit energy is Mn −0.027, Pd +0.111, Al −0.001. That splits what two elements cause together equally between them, and would add up to the first part if second order were exact.", "Orbital moments are means over a site's atoms, projected on orthogonalised (Löwdin) atomic orbitals, in second variation, and positive where parallel to the atom's spin.", "The dipolar part is summed over the spin density of the run without spin–orbit coupling. It leaves out each atom's field on itself, taking an atom to be all the points that lie nearest to it.", "In its projected form, r²SCAN sees the spin density only along the direction that is being tested, so a tilt of the spins away from that direction has no exchange field. Symmetry lets the spins cant when they lie along some of these directions. The projected form leaves out the energy of that canting, which can exceed the whole anisotropy, and reverse its sign.", "The finest k-mesh has 1,728 points. The directions' energies are summed on it by tetrahedra, which have no smearing but converge more slowly with the k-mesh. The density, the spin and orbital moments and the elements' shares have a Gaussian smearing of 0.1 eV. The PAW data and the cutoff, of 528 eV, are the defaults of the DFT code."]}, "run_times": {"this_property": ["r²SCAN single point (16 atoms, 216 k-points, spin-polarised): 64 s on 8 vCPUs (Intel Xeon).", "NumPy and SciPy, dipolar sum over the spin density: 12 s on 8 vCPUs (Intel Xeon).", "r²SCAN single point with force-theorem magnetic anisotropy, continued from the converged state (16 atoms, 216 k-points, 1,728-point k-mesh for the non-self-consistent bands, spin-polarised): 13 min on 8 vCPUs (Intel Xeon).", "Together these used 1.9 vCPU-hours."]}}